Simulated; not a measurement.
{"formula": "ScCoIrSi2", "space_group": "I-4m2", "property": "plasma frequency and Fermi velocity", "method": {"name": "r²SCAN", "program": "The DFT code and BoltzTraP2 26.3.1", "known_error": "In our tests on 28 metals, its plasma frequencies missed the measured ones by 13% in the median and were mostly too high, most of all in the magnets Fe and FeSn, at 1.7 and 2.6 times the measured."}, "notes": ["BoltzTraP2 interpolated the bands from 264 irreducible k-points. The sums over the Fermi surface are at 300 K, without spin–orbit coupling. The plasma frequency is Drude's, unscreened. All electrons are taken to have one mean free path λ, which isn't calculated. Correlations that make electrons heavier are left out.", "The remaining notes are on the crystal's structure and ground state.", "r²SCAN puts the magnetic metals Cr, Fe and Co too low in energy beside many of their compounds, so one that has been made can seem unstable, most of all where that element is among its competing phases."], "structure": {"cell": {"a": 3.874, "c": 9.724}, "sites": [["Sc", "2a", 0, 0, 0], ["Co", "2c", 0, 0.5, 0.25], ["Ir", "2d", 0, 0.5, 0.75], ["Si", "4e", 0, 0, 0.3793]], "relaxed_in": "r²SCAN", "starting_structure": "a calculated one from the Open Quantum Materials Database"}, "values": {"plasma_frequency_eV": 4.28, "rms_fermi_velocity_1e5_m_per_s": 4.76, "resistivity_times_mean_free_path_1e-16_ohm_m2": 14.8, "lowest_plasma_frequency_eV": 3.7, "highest_plasma_frequency_eV": 5.25, "resistivity_times_mean_free_path_along_best_axis_1e-16_ohm_m2": 10.7, "resistivity_times_mean_free_path_along_worst_axis_1e-16_ohm_m2": 18.2}, "ground_state": {"method": "r²SCAN", "program": "dft", "energy_above_hull_meV_per_atom": 45, "magnetic_order": "none"}, "notes_on_the_results": {"notes": ["The plasma frequency is 3.70 eV in the ab plane and 5.25 along c, with a root mean square of 4.28. On their own k-mesh, these sums have 0.45 states per eV and atom at the Fermi level.", "The resistivity times λ is 18.2 × 10⁻¹⁶ Ω m² in the ab plane and 10.7 along c, with a harmonic mean of 14.8."]}, "run_times": {"this_property": ["r²SCAN single point with band energies, 3 runs (5 atoms, 576 k-points): from 11 s (bands at 100 k-points) to 23 s (bands at 320 k-points) on 4 vCPUs (AMD EPYC), summing to 51 s.", "BoltzTraP2, band interpolation and Boltzmann transport, 2 runs (5 atoms, 3 bands): 5 s (100 irreducible k-points) and 5 s (264 irreducible k-points) on 4 vCPUs (Intel Xeon).", "Together these used 4.1 vCPU-minutes."]}}